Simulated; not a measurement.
{"formula": "CdZnS2", "space_group": "Pna2_1", "property": "point defect", "of": {"defect": "Zn vacancy"}, "method": {"name": "HSE06 supercell at one k-point, with the atoms held where r²SCAN left them after a search in PBEsol, and corrected for its size", "program": "VASP 6.6.1, with our DFT code for the band gap and the permittivities, and pydefect 0.10.1 for the correction", "known_error": "This sort of defect wasn't checked systematically, but donors' levels deeper than 0.1 eV were 0.3 eV from measured ones on average, and anion vacancies' 0.5 eV; it binds localised holes less deeply than our study in r²SCAN, by up to 2 eV in the widest gaps."}, "notes": ["Charges from +4 to −2 were calculated, in a supercell of 48 atoms whose images lie 9.5 Å apart. There, at one mean-value k-point, away from Γ, VASP relaxed 47 defect structures with PBEsol, and then, with r²SCAN, the best at each charge that the defect held. A relaxation stops, often at its first step in the second functional, once it is predicted to gain under 4 meV more in the first or 8 meV in the second, and that gain is counted. One that runs out of steps may have up to 50 meV left. The size correction (after Kumagai and Oba) uses a static permittivity of 8.6 to 9.2 by axis.", "At a charge of 0 or above, the vacancy's holes can bond the anions around it in many ways. So further starting structures brought those anions together, or moved one towards the empty site. The most promising new structures, if any, were also relaxed in r²SCAN, and count where it finds them clearly lower. A still lower one isn't ruled out.", "Only the nearest neighbours are listed, so longer bonds may be left out.", "The remaining notes are on the crystal's structure and ground state.", "The gap in r²SCAN is typically 20 to 30% too narrow, by our tests."], "caution": "Some of these results are doubtful; see the notes after them.", "values": {"host_band_gap_eV": 2.69, "stable_charges": [2, 0, -2], "transition_levels": [{"charges": "+2/0", "above_valence_band_eV": 0.79, "below_conduction_band_eV": 1.89}, {"charges": "0/-2", "above_valence_band_eV": 1.11, "below_conduction_band_eV": 1.57}]}, "structure": {"cell": {"a": 6.866, "b": 7.988, "c": 6.5}, "sites": [["Cd", "4a", 0.0876, 0.1235, 0], ["Zn", "4a", 0.0781, 0.6261, -0.0003], ["S", "4a", 0.0678, 0.6115, 0.6402], ["S", "4a", 0.097, 0.1386, 0.6083]], "relaxed_in": "r²SCAN", "starting_structure": "a calculated one from the Alexandria database"}, "ground_state": {"method": "r²SCAN", "program": "our DFT code", "energy_above_hull_meV_per_atom": 6, "magnetic_order": "none"}, "notes_on_the_results": {"notes": ["VASP then ran HSE06 on seven of the defect's structures and on the perfect cell, with the atoms held. Those are the states that were stable in r²SCAN or might become so, and the hybrid hasn't tested any other charge. The valence-band top is the perfect cell's highest level, moved by r²SCAN's step from its k-point to the true top, and the gap of 2.7 eV is HSE06's by our DFT code.", "As the Fermi level rises through the gap, the defect's charge goes from +2 to 0, then −2. (+2/0) lies 0.79 eV above the valence-band top and 1.89 eV below the conduction-band bottom. It takes more than one electron at once (negative U), and there the charge +1 lies 0.34 eV higher. (0/−2) lies 1.11 eV above the valence-band top and 1.57 eV below the conduction-band bottom. It takes more than one electron at once (negative U), and there the charge −1 lies 0.13 eV higher.", "Counting from the valence-band top, the study from r²SCAN's energies, in the same gap, has (+2/0) at 0.71 eV; (0/−1) unsettled at 0.73 eV; (−1/−2) at 1.26 eV. That study's energy at a charge of −1 isn't plain r²SCAN's, whose self-interaction tends to spread a carrier. The trapped hole's energy is taken from its orbital, as calculated in the same structure without that carrier.", "At a charge of −2, its 4 nearest S (at first 2.34 Å away) move about 0.05 Å inwards. At a charge of 0, its 4 nearest S (at first 2.34 Å away) move by up to 0.5 Å inwards, and two S have formed a bond of 2.11 Å. At a charge of +2, one S atom nearby moves 2.0 Å, into the empty site, and then has 2 S at 2.09 Å.", "With self-interaction taken out, the study in r²SCAN traps a hole 1.26 eV from the valence-band top, at a charge of −1. Methods can differ by half an eV or more on such a carrier, even on one structure.", "HSE06 often makes so wide a gap too narrow, by a few tenths of an eV or, in the widest, by over 2 eV, so levels may lie further from one edge or both than is given, and one just inside the true gap may be missed."]}, "run_times": {"this_property": ["Our DFT code, r²SCAN single point (16 atoms, 36 k-points): 22 s on 4 vCPUs (AMD EPYC).", "Our DFT code, HSE06 single point (16 atoms, 36 k-points): 91 s on 16 vCPUs (AMD EPYC).", "Our DFT code, r²SCAN single point with band energies (16 atoms, 54 k-points, bands at 4 k-points): 28 s on 4 vCPUs (AMD EPYC).", "Our DFT code, r²SCAN DFPT Γ-point phonons, permittivity and Born charges with their ground state (16 atoms, 48 k-points, 150-point k-mesh for the density and further k-points of its own for the field's response): 2.8 min on 16 vCPUs (AMD EPYC).", "pydefect, finite-size charge corrections, 54 runs: 2 to 5 s each on 4 vCPUs (AMD EPYC), summing to 2.0 min.", "Its runs, timed or not, include those on the perfect crystal, and the semilocal search for the defect's structures."]}}